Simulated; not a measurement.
{"formula": "KAl9O14", "space_group": "P2_1/c", "property": "electric field gradients and quadrupole couplings", "method": {"name": "r²SCAN", "program": "dft", "known_error": "In our tests on 74 crystals, 83 quadrupole couplings of various elements lay typically 10% from the measured ones, and within 25% four times in five, though small ones can be far off."}, "notes": ["The gradients are for atoms at rest. Vzz is the tensor's principal value of largest size. A coupling is the size of eQVzz/h, for the isotope's tabulated quadrupole moment Q (Stone, IAEA, INDC(NDS)-0833, 2021). A site's number counts its element's sites in the structure's order.", "The remaining notes are on the crystal's structure and ground state.", "The gap in r²SCAN is typically 20 to 30% too narrow, by our tests."], "caution": "Some of these results are doubtful; see the notes after them.", "structure": {"cell": {"a": 8.197, "b": 7.68, "c": 9.694, "beta": 121.76}, "sites": [["K", "2a", 0, 0, 0], ["Al", "2b", 0.5, 0, 0], ["Al", "4e", 0.1739, 0.0024, 0.6716], ["Al", "4e", 0.1762, 0.1884, 0.4075], ["Al", "4e", 0.2293, 0.6655, 0.8784], ["Al", "4e", 0.4345, 0.3233, 0.7785], ["O", "4e", 0.0794, 0.7073, 0.2101], ["O", "4e", 0.0959, 0.5628, 0.9492], ["O", "4e", 0.2455, 0.1027, 0.8744], ["O", "4e", 0.2541, 0.2059, 0.6147], ["O", "4e", 0.2941, 0.0415, 0.3323], ["O", "4e", 0.4067, 0.7133, 0.5385], ["O", "4e", 0.4275, 0.5831, 0.2888]], "relaxed_in": "r²SCAN", "starting_structure": "a measured one from the Crystallography Open Database"}, "values": {"sites": {"K": {"Vzz_1e21_V_per_m2": 2.27, "asymmetry": 0.55, "isotope": "39K", "quadrupole_coupling_size_MHz": 3.31, "highest_NQR_line_MHz": 1.73}, "Al1": {"Vzz_1e21_V_per_m2": -0.79, "asymmetry": 0.89, "Vzz_axis": "at 34° to its shortest bond (to O)", "isotope": "27Al", "quadrupole_coupling_size_MHz": 2.79, "highest_NQR_line_MHz": 0.753}, "Al2": {"Vzz_1e21_V_per_m2": 0.72, "asymmetry": 0.43, "Vzz_axis": "at 56° to its shortest bond (to O)", "isotope": "27Al", "quadrupole_coupling_size_MHz": 2.56, "highest_NQR_line_MHz": 0.742}, "Al3": {"Vzz_1e21_V_per_m2": 0.7, "asymmetry": 0.74, "Vzz_axis": "at 84° to its shortest bond (to O)", "isotope": "27Al", "quadrupole_coupling_size_MHz": 2.49, "highest_NQR_line_MHz": 0.687}, "Al4": {"Vzz_1e21_V_per_m2": 2.12, "asymmetry": 0.3, "Vzz_axis": "at 82° to its shortest bond (to O)", "isotope": "27Al", "quadrupole_coupling_size_MHz": 7.51, "highest_NQR_line_MHz": 2.21}, "Al5": {"Vzz_1e21_V_per_m2": 2.46, "asymmetry": 0.07, "Vzz_axis": "at 81° to its shortest bond (to O)", "isotope": "27Al", "quadrupole_coupling_size_MHz": 8.74, "highest_NQR_line_MHz": 2.62}, "O1": {"Vzz_1e21_V_per_m2": -3.01, "asymmetry": 0.63, "isotope": "17O", "quadrupole_coupling_size_MHz": 1.86, "highest_NQR_line_MHz": 0.524}, "O2": {"Vzz_1e21_V_per_m2": -1.83, "asymmetry": 0.23, "isotope": "17O", "quadrupole_coupling_size_MHz": 1.13, "highest_NQR_line_MHz": 0.337}, "O3": {"Vzz_1e21_V_per_m2": -3.93, "asymmetry": 0.28, "isotope": "17O", "quadrupole_coupling_size_MHz": 2.43, "highest_NQR_line_MHz": 0.719}, "O4": {"Vzz_1e21_V_per_m2": -2.95, "asymmetry": 0.72, "isotope": "17O", "quadrupole_coupling_size_MHz": 1.82, "highest_NQR_line_MHz": 0.505}, "O5": {"Vzz_1e21_V_per_m2": -3.96, "asymmetry": 0.11, "isotope": "17O", "quadrupole_coupling_size_MHz": 2.45, "highest_NQR_line_MHz": 0.734}, "O6": {"Vzz_1e21_V_per_m2": -4.41, "asymmetry": 0.05, "isotope": "17O", "quadrupole_coupling_size_MHz": 2.73, "highest_NQR_line_MHz": 0.818}, "O7": {"Vzz_1e21_V_per_m2": -4.12, "asymmetry": 0.27, "isotope": "17O", "quadrupole_coupling_size_MHz": 2.55, "highest_NQR_line_MHz": 0.753}}}, "ground_state": {"method": "r²SCAN", "program": "dft", "energy_above_hull_meV_per_atom": 16, "magnetic_order": "none"}, "notes_on_the_results": {"notes": ["By Löwdin's projections, Al1's p orbital along the axis of Vzz holds 0.41 electrons, and the two across it 0.41 each on average; Al4's p orbital along the axis of Vzz holds 0.38 electrons, and the two across it 0.39 each on average; Al5's p orbital along the axis of Vzz holds 0.37 electrons, and the two across it 0.40 each on average. These counts move charge from anions to cations, so they compare only between sites with like neighbours, and to about 0.03 electron. In our tests an imbalance of under 0.2 electron followed the gradient poorly.", "Where the asymmetry is near 1, Vzz's sign and axis say little."]}, "run_times": {"this_property": ["r²SCAN single point with electric field gradients (48 atoms, 72 k-points): 14 s on 16 vCPUs (AMD EPYC).", "r²SCAN single point (48 atoms, 72 k-points): 27 s on 16 vCPUs (AMD EPYC).", "Together these used 11 vCPU-minutes."]}}